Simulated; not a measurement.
{"formula": "Y2TiZnAs2O2", "space_group": "P-4m2", "property": "plasma frequency and Fermi velocity", "method": {"name": "r²SCAN", "program": "The DFT code and BoltzTraP2 26.3.1", "known_error": "In our tests on 28 metals, its plasma frequencies missed the measured ones by 13% in the median and were mostly too high, most of all in the magnets Fe and FeSn, at 1.7 and 2.6 times the measured."}, "notes": ["BoltzTraP2 interpolated the bands from 900 irreducible k-points. The sums over the Fermi surface are at 300 K, without spin–orbit coupling, averaged over magnetic domains. The plasma frequency is Drude's, unscreened. All electrons are taken to have one mean free path λ, which isn't calculated. Correlations that make electrons heavier are left out.", "These are the figures of the magnetic order that is given, and can change much with that order."], "caution": "The crystal's structure or ground state is in some doubt; see the notes after the results.", "structure": {"cell": {"a": 3.943, "c": 8.87}, "sites": [["Y", "2g", 0, 0.5, 0.3786], ["Ti", "1a", 0, 0, 0], ["Zn", "1b", 0.5, 0.5, 0], ["As", "2g", 0, 0.5, 0.8185], ["O", "1c", 0.5, 0.5, 0.5], ["O", "1d", 0, 0, 0.5]], "relaxed_in": "r²SCAN", "starting_structure": "a calculated one from the Open Quantum Materials Database"}, "values": {"plasma_frequency_eV": 2.48, "rms_fermi_velocity_1e5_m_per_s": 3.27, "resistivity_times_mean_free_path_1e-16_ohm_m2": 27.5, "lowest_plasma_frequency_eV": 0.6, "highest_plasma_frequency_eV": 3.0, "resistivity_times_mean_free_path_along_best_axis_1e-16_ohm_m2": 18.8, "resistivity_times_mean_free_path_along_worst_axis_1e-16_ohm_m2": 352}, "ground_state": {"method": "r²SCAN", "program": "dft", "energy_above_hull_meV_per_atom": 108, "magnetic_order": "antiferromagnetic"}, "notes_on_the_results": {"notes": ["The plasma frequency is 3.00 eV in the ab plane and 0.60 along c, with a root mean square of 2.48. On their own k-mesh, these sums have 0.38 states per eV and atom at the Fermi level.", "The resistivity times λ is 18.8 × 10⁻¹⁶ Ω m² in the ab plane and 352 along c, with a harmonic mean of 27.5.", "The remaining notes are on the crystal's structure and ground state.", "Only some starts reach its moments, and DFT often gives such a metal moments that the real one lacks, so this one's may not be real."]}, "run_times": {"this_property": ["r²SCAN single point with band energies, 7 runs (16 atoms, 384 k-points, spin-polarised): from 56 s (bands at 63 k-points) to 2.5 min (bands at 900 k-points) on 16 vCPUs (AMD EPYC), summing to 12 min.", "BoltzTraP2, band interpolation and Boltzmann transport, 4 runs (16 atoms): from 3 s (12 bands, 138 irreducible k-points) to 6 s (12 bands, 900 irreducible k-points) on 4 vCPUs (Intel Xeon), summing to 17 s.", "Together these used 3.3 vCPU-hours."]}}